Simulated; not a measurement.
{"film": "amorphous In–Ga–Zn oxide (In:Ga:Zn = 3:2:1)", "defect": "one Cl in place of an O", "series": "Cl atoms in place of O in amorphous In–Ga–Zn oxide (In:Ga:Zn = 3:2:1), from site to site", "method": "Plane-wave PAW DFT in our DFT code, at the one k-point (¼, ¼, ¼) and at the film's own fixed lattice. r²SCAN found the structures, with the middle of a smooth cutoff at 330 eV in the searches and then at 540 eV. HSE06, DD-PBE0 and HISS are single points at those structures, at 510 eV. DD-PBE0 has 1/ε∞ = 0.267 of exact exchange, by the film's calculated ε∞, and HISS is a double range-separated hybrid. An even number of electrons was relaxed without spin, and then tested for a lower magnetic state in r²SCAN, but not in the hybrids. \"HSE06, relaxed\" is no single point, but has each structure converged again in HSE06. At each charge DFT relaxed starting structures about the site. Where a first round of those gave a form of the wanted sort, with an even number of electrons, a learned potential proposed more. The lowest form of that sort was taken, which needn't be the lowest in the cell. Where hops were searched, it then settled, step by step, into any lower minimum that it reaches with its charge kept, either over less than 0.2 eV or, if that minimum is no hop away, by a way no higher than its lowest hop. The film wasn't annealed about it. At +1 it's the ion Cl⁻ at the chosen O's site, or within 2.5 Å of it. At −1, r²SCAN searched for a form that traps two further electrons on metals, of which one lies within 4.2 Å of that site or of the ion. Where there is none, or the level (+1/−1) lies over the conduction edge, it's a shallow donor as far as this search shows, and any such trap is at most metastable. Its starts had the ion at or beside its site, so that form and level are for an ion that has had no time to diffuse away. Parting into a neutral vacancy and a distant ion is often lower, and is estimated apart, where both were calculated. That adds the vacancy's formation energy to that of the added ion that is its cell's lowest in r²SCAN, with no interaction or barrier. Charge 0 wasn't searched, since all three traps of one electron that we tested gave it to the band in a larger cell. A formation energy has the Fermi level at the same method's conduction edge, counts Cl from ½Cl₂ and O from ½O₂ at rest, and has Kumagai and Oba's correction for a charge's images. A level (q/q′) is the Fermi level at which those charges' lowest forms tie. Unless they say otherwise, levels are counted from the same method's conduction edge in the perfect cell, with its atoms at rest, so a positive one is in the band. The valence edge is that cell's highest filled level, and a level under it means that the holes would rather be in the band. Two charges' forms may lie at different places, and what is calculated from both then includes the energy of that move. The edges are from a 2×2×2 mesh through Γ. Electrons that spread over more than a quarter of the atoms are the band's, and give no value. Atoms' charges and spins, lengths and harmonic wavenumbers are r²SCAN's, the last with all but the defect's own atoms held. A free energy adds the ideal gases, those atoms' modes and an O₂'s spin states, less the chosen O's three modes for each O of the film that those atoms include or replace, and no other change in the film's vibrations or edges. To see whether the glass itself had relaxed, each of r²SCAN's forms was undone and relaxed, which can miss a gain. A form one hop away wasn't, and may include one. It's the end of a hop that was recorded, and others may end lower. In, Ga and Zn count as bonded to O, F or N within 2.65, 2.35 and 2.5 Å, and to Cl within 0.35 more. Two anions are bonded within 2.1 Å, or 2.3 with Cl. A metal's count of O leaves out an added O₂. Its bond to O is broken or made if it passes that length by 0.15 Å on both sides. Coordinates are in Å from the middle of the defect's anions, or from the O that has most of a lone hole, as are a form's distances to the chosen site and to other forms. The film's change leaves out any atom that is added or taken out, with its bonds.", "film's_making": "The film is modelled by 8 cubic, periodic and stoichiometric cells of 174 atoms, with no surface and no hydrogen of their own. A learned potential cooled each from a melt, at 10 K/ps from 1,900 to 700 K, at no pressure. r²SCAN relaxed the cells to zero pressure, though a cube keeps a shear stress of about 1 GPa, and aged them: it put a vacancy (neutral, and +2) or a proton at each O, or a hydride beside each metal atom, relaxed, undid that and relaxed again, and kept any form that was over 0.04 eV lower with no O–O or metal–metal bond. A wider search can still find lower ones. A sputtered or ALD film isn't made so, and its structure may differ.", "known_errors": "At 30 sites of ten such defects in three compositions, r²SCAN's search was repeated with up to twice the starts and other random shakes. Of their 55 forms, 51 kept their energy within 0.05 eV. The other four differed by 0.3 to 0.5 eV (20 to 35% of r²SCAN's mean gap), two each way, so a search can miss a lower form. The two that fell were among the five traps beside F or Cl, so the level (+1/−1) may well be too high, there by 0.15 eV. In cells four times as large, relaxed again in r²SCAN at the lower cutoff and with no new search, 55 formation energies moved by 0.13 eV, and 39 levels by 0.12 (root mean squares; both about 9% of that gap). Those of charged added O, of two holes and of two trapped electrons moved by up to 0.5. At the same structures, 16 r²SCAN levels differed in VASP by 0.04 eV, and 47 formation energies by 0.08 (root mean squares; 3 and 6% of that gap). At 15 sites this defect's formation energy at +1 was higher there, by 0.13 eV (9%) on average, for a reason that we haven't traced. From each method's conduction edge, 27 two-electron levels of added O, and of N, F or Cl in an O's place, lay on average 0.60 eV higher in r²SCAN than in the RPA with G₀W₀'s edge, and 0.42 higher in HSE06 (20 and 14% of G₀W₀'s gap). DD-PBE0's and HISS's differed from the RPA's by 2 and 4% of it (root mean squares).", "lab_check": "No energy or level of this defect in an amorphous film was compared with a measurement, so those and their trends with composition are unchecked. In crystals, the enthalpies of making ZnCl₂, GaCl₃ and InCl₃ from their metals' oxides and Cl₂, with O₂ given off, were compared with measured ones, at 298 K and with r²SCAN's harmonic modes. HSE06's were 0.06 eV off for each Cl (a root mean square; 25% of these small enthalpies), within our bar of 0.2 eV, r²SCAN's 28%, DD-PBE0's 24% and HISS's 9%. HSE06's changes between metals were off by 12% of the measured changes, within our bar of 50%. None has dispersion, which would lower these open crystals, so errors may cancel there. HSE06's gap of amorphous InGaZnO₄ is 21% under measured ones, and DD-PBE0's and HISS's are 8 to 9% over.", "cell": {"atoms": "In36 Ga24 Zn12 O102", "side_Å": 13.07, "film's_density_g/cm³": 6.15}, "site": "cell 1, site 157 (In2GaZn), an O that was chosen at random, apart from its cell's others", "that_O_in_the_perfect_film": {"its_metals_(and_how_many_O_each_has)": "Ga at 1.88 Å (4 O), Zn at 1.98 Å (4 O), In at 2.36 Å (5 O), In at 2.58 Å (5 O)", "Bader_charge_e": -1.29, "electron's_potential_energy_over_the_mean_at_O_eV": -0.31, "atoms_within_3.5_Å_of_it_xyz": "O 0.00 0.00 0.00; Ga -1.65 0.82 0.38; Zn 0.67 0.31 -1.84; In -0.10 -2.24 0.74; In 1.91 1.43 0.99; O 2.28 1.43 -1.04; O -1.98 0.74 2.19; O -1.92 2.31 -0.69; O -1.58 -0.64 -2.61; O 1.79 -2.02 1.56; O -2.10 -2.33 0.36; O 1.13 1.05 2.78; O -0.60 -1.72 2.73; O -3.33 0.08 -0.11; O 1.25 -1.27 -2.88; O -0.01 1.64 -3.09"}, "cell's_gap_eV": {"r²SCAN": 1.32, "HSE06": 2.41, "DD-PBE0": 3.26, "HISS": 3.31, "HSE06, relaxed": 2.5}, "calculated_static_permittivity_in_the_correction": 14.0, "charges": [{"charge": "+1", "starting_structures": "23", "it_is": "a chloride ion", "its_anions": [{"atom": "Cl", "its_metals_(and_how_many_O_each_has)": "Ga at 2.30 Å (3 O), Zn at 2.46 Å (4 O), In at 2.75 Å (4 O), In at 2.99 Å (4 O)", "Bader_charge_e": -0.64}], "from_the_chosen_site_Å": 0.13, "film's_change": {"furthest_move": "Zn by 0.65 Å", "move_over_0.5_Å": "1 Zn", "bonds_made": "1 Zn–O"}, "atoms_within_3.5_Å_xyz": "Cl 0.00 0.00 0.00; Ga -1.98 1.04 0.52; Zn 1.05 0.52 -2.16; In -0.19 -2.61 0.83; O 2.33 1.52 -0.93; In 2.18 1.71 1.12; O -1.70 -0.64 -2.55; O 1.67 -2.14 1.62; O -2.02 0.80 2.30; O 1.20 1.08 2.77; O -2.18 -2.37 0.46; O -2.11 2.41 -0.65; O 1.21 -1.28 -2.85; O -0.68 -1.77 2.77; O -3.48 0.09 0.02", "its_own_atoms'_wavenumbers_cm⁻¹": [264, 210, 161], "formation_energy_eV": {"r²SCAN": 1.07, "HSE06": 1.24, "DD-PBE0": 1.57, "HISS": 1.48, "HSE06, relaxed": 1.32}, "of_which_the_images'_correction_in_r²SCAN_eV": 0.1, "to_add_for_a_free_energy_eV": {"against": "1 bar of Cl₂ and 0.2 bar of O₂"}}, {"charge": "−1", "starting_structures": "48, of which 30 shared their charge with a band, or had no bond to hold it", "it_is": "a chloride ion, with two electrons trapped near it", "its_anions": [{"atom": "Cl", "its_metals_(and_how_many_O_each_has)": "Zn at 2.34 Å (4 O), In at 2.59 Å (5 O), In at 2.91 Å (4 O)", "Bader_charge_e": -0.66}], "trapped_electrons": {"of_the_highest_filled_level": "In with 4 O has 20% (and gains 0.58 e), In with 5 O has 17% (and gains 0.52 e)", "closest_of_those_metals": "In–In at 2.84 Å, against 3.43 in the perfect film"}, "from_the_chosen_site_Å": 0.32, "film's_change": {"furthest_move": "O by 2.12 Å", "move_over_0.5_Å": "6 O, 1 Ga, 1 Zn and 1 In", "bonds_broken": "2 In–O, 1 Ga–O and 1 Zn–O", "bonds_made": "2 In–O, 5 Ga–O and 1 Zn–O"}, "atoms_within_3.5_Å_xyz": "Cl 0.00 0.00 0.00; Zn 1.26 0.57 -1.89; In -0.08 -2.46 0.81; In 2.13 1.26 1.54; Ga -1.34 2.32 1.32; O 2.53 1.59 -0.59; O -1.62 -0.59 -2.52; O -2.15 -2.12 0.70; O -1.71 2.65 -0.46; O 0.39 2.62 1.79; In -2.87 -1.13 -0.97; O 1.34 -1.18 -2.76; O -2.07 0.90 2.40; O -0.47 -1.64 2.83; O 1.81 -2.24 1.63; O 0.14 1.77 -2.91; O -0.42 -3.07 -1.59", "its_own_atoms'_wavenumbers_cm⁻¹": [257, 190, 160], "trapped_electrons'_Kohn–Sham_level_from_the_conduction_edge_eV": {"r²SCAN": -0.33, "HSE06": -0.91, "DD-PBE0": -1.69, "HISS": -1.46, "HSE06, relaxed": -0.99}, "formation_energy_eV": {"r²SCAN": 3.03, "HSE06": 2.86, "DD-PBE0": 2.5, "HISS": 2.69, "HSE06, relaxed": 2.82}, "of_which_the_images'_correction_in_r²SCAN_eV": 0.08, "to_add_for_a_free_energy_eV": {"against": "1 bar of Cl₂ and 0.2 bar of O₂"}}], "between_the_charges'_forms_in_r²SCAN_Å": {"+1 and −1": 0.3}, "levels_from_the_conduction_edge_eV": {"(+1/−1)": {"r²SCAN": 0.98, "HSE06": 0.81, "DD-PBE0": 0.46, "HISS": 0.61, "HSE06, relaxed": 0.75}}, "stablest_of_these_charges_at_the_conduction_edge,_before_any_hop": {"r²SCAN": "+1", "HSE06": "+1", "DD-PBE0": "+1", "HISS": "+1", "HSE06, relaxed": "+1"}, "those_methods_agree_on_it": true, "formation_energy_of_this_site's_bare_vacancy,_before_any_settling_elsewhere,_by_charge_eV": {"+2": {"r²SCAN": 3.95, "HSE06": 4.05, "DD-PBE0": 4.8, "HISS": 5.05, "HSE06, relaxed": 4.15}, "0": {"r²SCAN": 4.28, "HSE06": 4.05, "DD-PBE0": 4.09, "HISS": 4.47, "HSE06, relaxed": 4.07}}, "energy_of_filling_it_from_½Cl₂,_with_electrons_at_the_conduction_edge_eV": {"from charge 0 to +1": {"r²SCAN": -3.22, "HSE06": -2.81, "DD-PBE0": -2.52, "HISS": -3.0, "HSE06, relaxed": -2.75}, "from charge +2 to +1": {"r²SCAN": -2.88, "HSE06": -2.8, "DD-PBE0": -3.22, "HISS": -3.57, "HSE06, relaxed": -2.83}}, "if_it_parts_into_that_vacancy_and_a_distant_ion": {"added_ions_compared_in_this_cell": 1, "formation_energy_of_the_lowest_at_−1_eV": {"r²SCAN": -0.81, "HSE06": -0.71, "DD-PBE0": -1.13, "HISS": -1.31, "HSE06, relaxed": -0.75}, "its_sum_with_the_neutral_vacancy's_eV": {"r²SCAN": 3.47, "HSE06": 3.34, "DD-PBE0": 2.96, "HISS": 3.16, "HSE06, relaxed": 3.32}, "that_sum_over_the_searched_form_at_−1_eV": {"r²SCAN": 0.44, "HSE06": 0.48, "DD-PBE0": 0.47, "HISS": 0.47, "HSE06, relaxed": 0.5}, "level_(+1/−1)_with_that_sum,_from_the_conduction_edge_eV": {"r²SCAN": 1.2, "HSE06": 1.05, "DD-PBE0": 0.7, "HISS": 0.84, "HSE06, relaxed": 1.0}}, "notes": ["At charge −1, in r²SCAN, the highest filled level lies within 0.55 eV of the conduction edge, so in a larger cell the band may take its electrons.", "At charge −1, the film doesn't go back once the defect is undone, but in r²SCAN stays 0.68 eV over where it began.", "In r²SCAN, HSE06, DD-PBE0, HISS and relaxed HSE06 it's a shallow donor here, unless the ion can leave its site behind, and this form at −1 is at most metastable."], "note_on_the_runs": "A run of rough relaxations has up to four, with the time of all and the steps of the longest.", "run_times": ["rough r²SCAN relaxations of a search, in our DFT code, 29 runs (174 atoms): 117 to 2,853 s each on 4 vCPUs (AMD EPYC, Intel Xeon).", "relaxations with a learned potential, and not DFT (174 atoms): 7 s on one shared H100.", "r²SCAN relaxation and single point, in our DFT code, 3 runs (174 atoms): 274 to 423 s each on 8 vCPUs (AMD EPYC, Intel Xeon).", "single points in HSE06, DD-PBE0, HISS, with the search for lower states, in our DFT code, 2 runs (174 atoms): 51 s each on one H100.", "HSE06 relaxation and single point, in our DFT code, 2 runs (174 atoms): 23 to 26 s each on one H100.", "r²SCAN force constants by finite differences, in our DFT code, 3 runs (174 atoms): 288 to 918 s each on 8 vCPUs (AMD EPYC, Intel Xeon).", "the molecule Cl₂ in each method, with its modes, in our DFT code (2 atoms): 168 s on 8 vCPUs (AMD EPYC).", "the molecule O₂ in each method, in our DFT code (2 atoms): 291 s on 8 vCPUs (AMD EPYC).", "rough r²SCAN relaxations of a search, in our DFT code (174 atoms): 8 s on one H200.", "r²SCAN relaxation and single point, in our DFT code (174 atoms): 12 s on one H200.", "single points in HSE06, DD-PBE0, HISS, with the search for lower states, in our DFT code (174 atoms): 38 s on one H200.", "HSE06 relaxation and single point, in our DFT code (174 atoms): 20 s on one H200.", "single points in r²SCAN, HSE06, DD-PBE0, HISS, with the search for lower states, in our DFT code (174 atoms): 121 s on one H200.", "single points in HSE06, with the search for lower states, in our DFT code (174 atoms): 51 s on one H200."]}